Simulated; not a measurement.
{"formula": "CdS", "space_group": "F-43m", "property": "point defect", "of": {"defect": "Er on Cd's site"}, "method": {"name": "r²SCAN supercell at one k-point, searched from several starting structures in PBEsol, corrected for its size, and set against HSE06's band edges, with the energies of the states that are stable or nearly so from a larger supercell of 128 atoms, with the 4f electrons of Er held in the core, as many as Er³⁺ has", "program": "VASP 6.6.1, with our DFT code for the band edges and the permittivity, and pydefect 0.10.1 for the correction", "known_error": "This sort of defect wasn't checked systematically, but donors' levels deeper than 0.1 eV were 0.4 eV from measured ones on average, and anion vacancies' 0.6 eV; any level at which the 4f shell of Er gains or loses an electron is missing, and so is any charge that needs one; formation energies were 0.5 eV off for Schottky and Frenkel pairs, nearly all in halides, and a like calculation of neutral oxygen vacancies was 0.8 eV off; those tests had no larger supercell."}, "notes": ["Charges from +1 to −1 were calculated, in a supercell of 54 atoms whose images lie 12.5 Å apart. There, at one mean-value k-point, away from Γ, VASP relaxed eight defect structures with PBEsol, and then, with r²SCAN, the best at each charge that the defect held. A relaxation stops, often at its first step in the second functional, once it is predicted to gain under 4 meV more in the first or 8 meV in the second, and that gain is counted. One that runs out of steps may have up to 50 meV left. The size correction (after Kumagai and Oba) uses a static permittivity of 9.1.", "The 4f electrons of Er are held in the core, so any band edge, level or trapping that they would bring is left out.", "A DX centre isn't ruled out, since the search has missed that deep state of charge −1 in other such donors. Only the nearest neighbours are listed, so longer bonds may be left out.", "The remaining notes are on the crystal's structure and ground state.", "The gap in r²SCAN is typically 20 to 30% too narrow, by our tests."], "caution": "Some of these results are doubtful; see the notes after them.", "values": {"host_band_gap_eV": 2.11, "stable_charges": [1, 0], "further_charges_may_be_stable": true, "transition_levels": [{"charges": "+1/0", "above_valence_band_eV": 2.08, "below_conduction_band_eV": 0.03, "kind": "shallow donor"}], "formation_energy_with_fermi_level_at_valence_band_top_eV": {"+1": -0.93, "0": 1.15}, "formation_energy_with_fermi_level_in_mid_gap_eV": 0.13, "growth_for_these_energies": {"favours_the_defect": "most", "chemical_potentials_from_elements_at_0_K_eV": {"Er": -3.65, "Cd": 0.0}, "in_equilibrium_with": ["elemental Cd", "solid Er₂CdS₄ from the Materials Project"]}}, "structure": {"cell": {"a": 5.878}, "sites": [["Cd", "4a", 0, 0, 0], ["S", "4c", 0.25, 0.25, 0.25]], "relaxed_in": "r²SCAN", "starting_structure": "a measured one from the Crystallography Open Database"}, "ground_state": {"method": "r²SCAN", "program": "our DFT code", "energy_above_hull_meV_per_atom": 0, "magnetic_order": "none"}, "notes_on_the_results": {"notes": ["Aligned by the mean electrostatic potential, HSE06's valence-band top lies 0.38 eV below r²SCAN's, and its conduction-band bottom 0.20 eV above r²SCAN's, whose gap is 1.53 eV with the supercell's settings. Unless it is said below, a deep level stays put while those edges move, so its depth changes by that edge's shift.", "With r²SCAN, VASP also relaxed the states that are stable or nearly so in a larger supercell, of 128 atoms whose images lie 16.6 Å apart, and corrected them likewise. That changed their energies by 0.00 eV at +1. The results include those changes, while the structures and any other state's energy are the first cell's. Counting from the valence-band top, the first cell alone gave (+1/0) shallow, about 0.027 eV from the conduction-band bottom by a hydrogen-like model.", "The level (+1/0) is shallow: no deeper state of its electron was found by a search that began in PBEsol, and a hydrogen-like model with a calculated band mass of 0.17 free-electron masses binds it by roughly 0.027 eV.", "At a charge of +1, it has 4 S at 2.58 Å, where Cd had 4 S at 2.55 Å.", "With the Fermi level less than 0.93 eV above the valence-band top its energy is below zero, so it would form until it had pushed the Fermi level back.", "Another form of this crystal is 3 meV per atom lower, so this one may be unstable to a distortion that this supercell can't hold."]}, "run_times": {"this_property": ["Our DFT code, r²SCAN single point (2 atoms, 6×6×6 k-mesh): 3 s on 4 vCPUs (AMD EPYC).", "Our DFT code, HSE06 single point (2 atoms, 6×6×6 k-mesh): 4 s on 16 vCPUs (AMD EPYC).", "Our DFT code, r²SCAN single point with band energies (2 atoms, 7×7×7 k-mesh, bands at 4 k-points): 4 s on 4 vCPUs (AMD EPYC).", "Our DFT code, r²SCAN DFPT Γ-point phonons, permittivity and Born charges with their ground state (2 atoms, 7×7×7 k-mesh, 9×9×9 k-mesh for the density and further k-points of its own for the field's response): 11 s on 4 vCPUs (AMD EPYC).", "pydefect, finite-size charge corrections, 8 runs: 2 to 3 s each on 4 vCPUs (AMD EPYC), summing to 22 s.", "Its runs, timed or not, include those on the perfect crystal, and any on an element, but not those behind its hull of competing phases."]}}